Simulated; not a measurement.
{"property": "how strain changes a point defect's energies", "host": "fcc Ir", "formula": "Ir", "defect": "vanadium on a site of Ir", "symbol": "V_Ir", "method": "Plane-wave PAW DFT, in a supercell of 108 sites with 6×6×6 k-points, Methfessel–Paxton smearing of 0.2 eV and the defect's own symmetry, at 0 K and without vibrations, dispersion or spin–orbit coupling. It started on that site and was rattled and relaxed, and no other site was searched. PBEsol relaxed the atoms to 0.005 eV/Å without strain, and to 0.01 at each strain of the series. r²SCAN and RPBE each moved the atoms again, without strain. Each method has its own lattice and elastic constants, and its cutoff's middle is 390 eV in PBEsol, 570 eV in r²SCAN and 390 eV in RPBE. Each relaxed cell was searched for lower electronic states of that symmetry. A strained one starts from the unstrained structure and magnetic order, so another form may come lower under strain. Dipoles come from the stress less the perfect supercell's, averaged over the defect's own symmetry.", "known_error": "On about 4×4×4 k-points the main method (PBEsol, or RPBE in Fe, Co and Ni) missed 63 measured volumes of solutes and vacancies in elemental metals by just over 25% of their mean size on average, with every clear sign right, which narrowly fails a mark that was set beforehand. It was worst in iron and for both vacancies that were checked, whose contractions came out about twice the measured ones. No compound was checked. The series' departures from straight lines depend on the k-mesh, and are unsure.", "definitions": "Strain and stress are positive in tension. The conventional cell's a lies along x and its b in the plane of x and y, and tensors are listed as xx, yy, zz, yz, xz and xy. The elastic dipole is minus the formation energy's slope in the strain, with the atoms' chemical potentials fixed. The relaxation volume is that energy's slope in the pressure, where 1 Å³ is 6.24 meV/GPa. It's the crystal's change of volume at a fixed number of sites. An atom's listed neighbours are only its nearest, and may leave out bonds that are over about a tenth longer. Under biaxial strain the crystal is a film on the named plane with a free face, and under uniaxial stress a bar along the named direction with free sides, both by linear elasticity.", "notes": [], "host_crystal": {"space_group": "Fm-3m", "a_b_c_Å": {"PBEsol": [3.83, 3.83, 3.83], "r²SCAN": [3.845, 3.845, 3.845], "RPBE": [3.886, 3.886, 3.886]}, "volume_per_atom_Å3": {"PBEsol": 14.05, "r²SCAN": 14.21, "RPBE": 14.67}, "bulk_modulus_GPa": {"PBEsol": 387, "r²SCAN": 378, "RPBE": 332}, "elastic_constants_in_PBEsol_GPa": {"C11": 649, "C12": 257, "C44": 286}}, "structure_in_PBEsol": {"point_group_within_0.04_Å": "m-3m", "in_words": "One V has 12 Ir at 2.68 Å, and lies on a site of Ir, which in the perfect crystal has 12 neighbours at a mean 2.71 Å.", "nearest_atoms_Å": ["V 0.00 0.00 0.00", "Ir 1.89 1.89 0.00", "Ir 1.89 0.00 1.89", "Ir 1.89 0.00 -1.89", "Ir -1.89 1.89 0.00", "Ir -1.89 -1.89 0.00", "Ir 0.00 -1.89 -1.89", "Ir -1.89 0.00 1.89", "Ir 0.00 1.89 1.89", "Ir 0.00 -1.89 1.89", "Ir 1.89 -1.89 0.00", "Ir -1.89 0.00 -1.89", "Ir 0.00 1.89 -1.89"]}, "Bader_charges_and_volumes_in_PBEsol": "V +1.27 e and 8.6 Å³", "elastic_dipole_eV": {"PBEsol": [-3.6, -3.6, -3.6, 0.0, 0.0, 0.0], "r²SCAN": [-3.3, -3.3, -3.3, 0.0, 0.0, 0.0], "RPBE": [-2.9, -2.9, -2.9, 0.0, 0.0, 0.0]}, "relaxation_volume_Å3": {"PBEsol": -1.5, "r²SCAN": -1.4, "RPBE": -1.4}, "slopes_of_the_formation_energy": {"meV_per_%_of_biaxial_strain": {"(1 1 1)": {"PBEsol": 53, "r²SCAN": 49, "RPBE": 44}}, "meV_per_%_of_strain_under_uniaxial_stress": {"[1 0 0]": {"PBEsol": 15, "r²SCAN": 14, "RPBE": 13}}}, "agreement_of_the_methods": "Each of the defect's volumes and slopes has 3 methods. Of the 3 that aren't close to zero, they agree on every sign, and their range is a median 15% of the largest size.", "series_in_PBEsol": {"hydrostatic_pressure": {"volume_change_%": [-1.5, 0.0, 1.5], "pressure_GPa": [6.04, 0.0, -5.57], "defect": {"change_in_formation_energy_meV": [-57, 0, 50], "mean_distance_from_V_to_its_12_nearest_Ir_Å": [2.664, 2.677, 2.69]}}, "biaxial_strain_on_(1 1 1)": {"strain_%": [-2.0, -1.0, 0.0, 1.0, 2.0], "stress_GPa": [-19.63, -9.21, 0.0, 8.11, 15.22], "volume_change_per_unit_strain": 1.49, "defect": {"change_in_formation_energy_meV": [-130, -59, 0, 48, 84], "mean_distance_from_V_to_its_12_nearest_Ir_Å": [2.651, 2.664, 2.677, 2.69, 2.703]}}, "uniaxial_stress_along_[1 0 0]": {"strain_%": [-1.0, 0.0, 1.0], "stress_GPa": [-5.1, 0.0, 4.96], "volume_change_per_unit_strain": 0.43, "defect": {"change_in_formation_energy_meV": [-18, 0, 13], "mean_distance_from_V_to_its_12_nearest_Ir_Å": [2.673, 2.677, 2.681]}}}, "run_times": ["PBEsol relaxation, in the DFT code (108 atoms): 69 s on 32 vCPUs (AMD EPYC).", "PBEsol relaxation and search for lower states of the perfect supercell, in the DFT code (108 atoms): 84 s on 32 vCPUs (AMD EPYC).", "PBEsol relaxation and search for lower states, in the DFT code (108 atoms): 205 s on 32 vCPUs (Intel Xeon).", "PBEsol relaxations and searches for lower states under strain of the perfect supercell, in the DFT code, 3 runs (108 atoms): 140 to 717 s each on 32 vCPUs (AMD EPYC).", "PBEsol relaxations and searches for lower states under strain, in the DFT code, 3 runs (108 atoms): 244 to 1,564 s each on 32 vCPUs (AMD EPYC, Intel Xeon).", "r²SCAN relaxation and search for lower states of the perfect supercell, in the DFT code (108 atoms): 157 s on 32 vCPUs (AMD EPYC).", "r²SCAN relaxation and search for lower states, in the DFT code (108 atoms): 726 s on 32 vCPUs (Intel Xeon).", "RPBE relaxation and search for lower states of the perfect supercell, in the DFT code (108 atoms): 80 s on 32 vCPUs (AMD EPYC).", "RPBE relaxation and search for lower states, in the DFT code (108 atoms): 291 s on 32 vCPUs (Intel Xeon)."]}